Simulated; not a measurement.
{"formula": "Mn5Si", "space_group": "Cmmm", "property": "optical response and colour of a metal", "method": {"name": "r²SCAN", "program": "dft", "known_error": "In our tests on 21 metals, its reflectance near 633 nm missed the measured one by 4 percentage points in the median, but by 19 to 28 in copper, TiN and AuAl₂, and in an earlier test by 38 in VN."}, "notes": ["The spectrum is that of independent particles, without local fields or spin–orbit coupling. The free electrons' damping isn't calculated, but taken as 0.1 eV. The transitions between bands are smeared by 0.1 eV, and their lifetimes, which would smooth peaks and dips, are left out.", "A reflectance is a flat surface's at normal incidence, and the colour is that of its mirror reflection in daylight. They and ε are means over polarisations. The film is free-standing and has that mean ε, and the sunlight is AM1.5G. The sphere is far smaller than the wavelength, and a value for a range is a mean over photon energy.", "These are the figures of the magnetic order that is given, and can change much with that order. The plasma energy and colour can be far off if the moments are false. Its magnetic order, with its orbitals, has less symmetry than the structure, and so adds to any difference between polarisations. Domains, or warmth, would average that part out.", "The lowest plasmon is taken as the first energy at which ε₁ rises through zero with an ε₂ under 2, or under 5 if that zero is sharp. The strongest peak of energy loss can lie far higher. Over 8 eV ε₁ often grazes zero, so the plasmon can be many eV wide, and another zero could have counted. Its energy hasn't been tested against measurement.", "The remaining notes are on the crystal's structure and ground state.", "r²SCAN can give a metal moments that are too large, or that the real one lacks, and can choose the wrong order.", "r²SCAN's large moments on Mn made several metals' volumes over 5% too large in our tests."], "caution": "The crystal's structure or ground state is in some doubt; see the notes after the results.", "values": {"unscreened_plasma_energy_of_free_electrons_eV": 3.54, "least_unscreened_plasma_energy_over_polarisations_eV": 2.87, "polarisation_of_plasmon_and_onset": "along a", "lowest_plasmon_eV": 18.2, "interband_onset_eV": null, "reflectance_percent": {"450 nm": 49, "550 nm": 52, "633 nm": 51, "650 nm": 51}, "permittivity_at_633_nm": {"ε1": 3.9, "ε2": 21}, "interband_ε2": {"0.5 eV": 51, "0.75 eV": 39, "1 eV": 34, "1.25 eV": 30, "1.5 eV": 24, "2 eV": 20, "3 eV": 15, "5 eV": 9.4}, "colour_CIELAB": {"L*": 77, "a*": -1, "b*": 3, "C*": 3}, "sunlight_absorbed_by_an_opaque_piece_percent": 44, "daylight_through_a_10_nm_film_percent": 23, "width_of_hyperbolic_range_eV": 0.0, "absorption_of_a_small_sphere_in_water_um2_per_um3": {"400 to 700 nm": 14, "700 to 1350 nm": 5.3}, "mean_interband_ε2_from_800_to_2500_nm": 34}, "structure": {"cell": {"a": 3.837, "b": 10.786, "c": 3.827}, "sites": [["Mn", "2a", 0, 0, 0], ["Mn", "4i", 0, 0.3375, 0], ["Mn", "4j", 0, 0.1643, 0.5], ["Si", "2c", 0.5, 0, 0.5]], "relaxed_in": "r²SCAN", "starting_structure": "a guess, made by putting other elements into a known structure and scaling its cell"}, "ground_state": {"method": "r²SCAN", "program": "dft", "energy_above_hull_meV_per_atom": 44, "magnetic_order": "ferrimagnetic", "kind_of_order_is_decided_in_this_method": false}, "notes_on_the_results": {"notes": ["The free electrons' plasma energy is 3.54 eV (3.9 along a, 2.9 along b and 3.7 along c). The plasmon is given for light polarised along a, where the crystal conducts best. That polarisation's ε₁ first rises through zero at 1.34 eV, but with an ε₂ of 22 that is too damped to count as a plasmon. The lowest zero that is sharp, or has little loss, is the plasmon at 18.20 eV.", "For light polarised along a, the ε₂ of the transitions between bands is already over 1 at 0.3 eV, the lowest energy that is looked at, so no onset is given. A clear window, in which it stays under 1 just above the plasmon, is looked for only where the plasmon lies under 5 eV.", "At 633 nm, depending on the polarisation, it reflects 49% along a, 52% along b and 53% along c, a contrast of 4 points.", "The absorption of a small sphere of it in water has no strong, clear peak between 0.5 and 5 eV, but rises to 55 μm² per μm³ by 5 eV. The sphere's plasmon needs ε₁ near −3.5 and a small ε₂.", "From 0.38 eV to 1.83 eV, ε₁ is negative for one polarisation and positive for another, and that is the widest of several such stretches. But to count as hyperbolic it has to be larger in size than ε₂ in both, and no such range is 0.05 eV wide. Within that stretch it comes nearest at 0.58 eV, where ε is −29 + 50i along a, 15 + 55i along b and −18 + 54i along c.", "The remaining notes are on the crystal's structure and ground state.", "The magnetic order is undecided, since most of the net moment is that of Mn spins, alone or in chains or layers, on which the other spins' couplings largely cancel, and no order was obtained that differs only in that these alternate.", "A non-collinear magnetic order, of which none was calculated, is likely to be lower.", "In its magnetic order, a distortion shifts atoms by up to 0.09 Å, which is averaged out in the structure that is given."]}, "run_times": {"this_property": ["r²SCAN single point with independent-particle optics (6 atoms, 1,200 k-points, 51 empty bands, spin-polarised): 34 min on 4 vCPUs (AMD EPYC)."]}}